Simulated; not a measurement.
{"title": "Ta dissolved in RhSi", "series": ["Guests in RhSi, between the sites", "Guests in RhSi, on the Rh site", "Guests in RhSi, on the Si site", "Ta in silicides, between the sites", "Ta in silicides, on a metal's site", "Ta in silicides, on a non-metal's site"], "method": "Plane-wave PAW DFT in our DFT code, in a neutral periodic cell of the ideal crystal, of fixed size, at 0 K, with no zero-point energy or spin–orbit coupling. The learned potential PET-OMat-S 1.0 proposed starting structures, and gives none of the values. r²SCAN relaxed them with quicker settings: a 2×2×2 k-mesh, a smearing of 0.2 eV, coarser grids, larger cores for a host's late metals, and plane waves that fade out around 390 eV. r²SCAN's energies are single points at those structures, on a 6×6×5 mesh (interpolated from a coarser one) with that cutoff at 450 eV and a search for lower electronic and magnetic states, and are extrapolated from a smearing of 0.1 eV to none. PBEsol, RPBE and optB86b-vdW gave single points on the coarse mesh, with spin only where r²SCAN has moments and with those structures stretched to each one's own lattice, and take r²SCAN's correction for the mesh. Tantalum has 13 valence electrons.", "definitions": "A solution energy is that of putting one guest atom in the crystal, and is positive where that costs energy. The guest comes from body-centred cubic Ta. A removed host atom goes to a reservoir at either of two limits. Each is where the host meets that pure element (face-centred cubic Rh; diamond-cubic Si) or, if that comes first, where the other element's vacancies cost nothing. Each method has its own limits, which are named as in r²SCAN. These are outer bounds, which ignore antisites, the host's other compounds and any that the guest would form. A relaxation volume is by how much the defect would swell the crystal at a fixed shape (which the bulk modulus also assumes), from the cell's pressure. The strain energy is roughly what that swelling would take off the solution energy, and hasn't been taken off. A route's highest saddle includes the making of any vacancy, and so is its activation energy in equilibrium, along its easiest direction. Routes and sites that aren't listed aren't compared, and may be lower.", "known_errors": "These solution energies haven't been checked against measurements. Interstitials' barriers in compounds haven't been checked against measurements. In compounds, activation energies were on average 51% off the measured ones, and 9 of 10 were too high. That misses our mark for the values. In tests, a final mesh 1.6 times as dense moved 9 solution energies by 0.03 eV on average (0.9% of their size, and 0.06 eV at most). Cells of twice the size moved 15 solution energies by 0.05 eV on average (1.4% of their size, and 0.19 eV at most). VASP in our DFT code's place moved 9 solution energies by 0.01 eV on average (0.3% of their size, and 0.03 eV at most).", "doubts": ["Some of these results are doubtful; see the notes after them."], "host": {"name": "RhSi", "structure": "MnP type", "space_group": "Pnma (62)", "r²SCAN lattice constants, Å": [5.545, 3.092, 6.376], "r²SCAN bulk modulus, GPa": 218, "supercell": "96 sites, at least 11.26 Å from their images", "formation energy, eV per atom": {"r²SCAN": -0.85, "PBEsol": -0.88, "RPBE": -0.79, "optB86b-vdW": -0.78}, "r²SCAN mean Bader charges, e": {"Rh": -0.81, "Si": 0.81}, "r²SCAN chemical potentials, in eV from the pure elements'": {"Rh-rich": {"Rh": 0.0, "Si": -1.69}, "Si-rich": {"Rh": -1.69, "Si": 0.0}}}, "sites": {"on the Rh site": {"solution energy, eV": {"against pure Rh": {"r²SCAN": 2.01, "PBEsol": 2.07, "RPBE": 1.86, "optB86b-vdW": 1.9}, "Rh-rich": {"r²SCAN": 2.01, "PBEsol": 2.07, "RPBE": 1.86, "optB86b-vdW": 1.9}, "Si-rich": {"r²SCAN": 0.31, "PBEsol": 0.3, "RPBE": 0.28, "optB86b-vdW": 0.33}}, "agreement": "r²SCAN, PBEsol, RPBE and optB86b-vdW put its value against pure Rh from 1.86 to 2.07 eV, a spread of 10% of r²SCAN's value.", "in r²SCAN": {"guest's nearest atoms' distances, Å": {"Si": [2.54, 2.54, 2.59, 2.59, 2.62, 2.62], "Rh": [2.69, 2.89, 2.9, 2.9, 3.07, 3.07]}, "guest's Bader charge, e": 1.25, "guest's Bader volume, Å³": 13.3, "guest's moment, μB": 0.0, "relaxation volume, Å³": 6.8, "those distances in the perfect crystal, Å": {"Si": [2.41, 2.41, 2.42, 2.47, 2.51, 2.51], "Rh": [2.84, 2.84, 3.01, 3.01, 3.09, 3.09]}, "guest's distance from the site, Å": 0.09, "largest move of a host atom, Å": 0.18, "strain energy of the fixed cell, eV": 0.02, "atoms around the guest (x y z from it, Å)": "Si -1.09 -1.56 1.69; Si -1.09 1.56 1.69; Si -1.95 0.00 -1.70; Si 0.88 0.00 2.43; Si 1.78 -1.69 -0.91; Si 1.78 1.69 -0.91; Rh 2.63 0.00 0.60; Rh -2.82 0.00 0.63; Rh -0.08 -1.51 -2.47; Rh -0.08 1.52 -2.47; Rh -0.04 3.07 0.09; Rh -0.04 -3.07 0.09"}}, "on the Si site": {"solution energy, eV": {"against pure Si": {"r²SCAN": 2.15, "PBEsol": 2.45, "RPBE": 2.03, "optB86b-vdW": 2.07}, "Rh-rich": {"r²SCAN": 0.45, "PBEsol": 0.68, "RPBE": 0.45, "optB86b-vdW": 0.5}, "Si-rich": {"r²SCAN": 2.15, "PBEsol": 2.45, "RPBE": 2.03, "optB86b-vdW": 2.07}}, "agreement": "r²SCAN, PBEsol, RPBE and optB86b-vdW put its value against pure Si from 2.03 to 2.45 eV, a spread of 20% of r²SCAN's value.", "in r²SCAN": {"guest's nearest atoms' distances, Å": {"Rh": [2.46, 2.46, 2.57, 2.57, 2.58, 2.58], "Si": [2.77, 2.77, 3.18, 3.19]}, "guest's Bader charge, e": 1.58, "guest's Bader volume, Å³": 12.6, "guest's moment, μB": 0.0, "relaxation volume, Å³": 8.8, "those distances in the perfect crystal, Å": {"Rh": [2.41, 2.41, 2.42, 2.47, 2.51, 2.51], "Si": [2.66, 2.66, 3.09, 3.09]}, "guest's distance from the site, Å": 0.18, "largest move of a host atom, Å": 0.22, "strain energy of the fixed cell, eV": 0.04, "atoms around the guest (x y z from it, Å)": "Rh -1.03 -1.76 1.39; Rh -1.03 1.76 1.39; Rh -0.99 0.00 -2.37; Rh 1.81 0.00 -1.83; Rh 1.78 -1.71 0.75; Rh 1.78 1.71 0.75; Si -2.07 1.60 -0.91; Si -2.07 -1.60 -0.91; Si 0.03 3.18 -0.20; Si 0.03 -3.18 -0.20; Si 0.77 -1.57 3.01; Si 0.77 1.57 3.01"}}, "added, as an interstitial": {"solution energy, eV": {"r²SCAN": 3.84, "PBEsol": 3.93, "RPBE": 3.52, "optB86b-vdW": 3.61}, "agreement": "r²SCAN, PBEsol, RPBE and optB86b-vdW put it from 3.52 to 3.93 eV, a spread of 11% of r²SCAN's value.", "in r²SCAN": {"form": "The guest is on a site of Rh, 0.27 Å from its centre. Empty or shared site: Si (2.3 Å from the guest). An atom of Rh (2.5 Å from the guest) lies off the sites, 2.24 Å from an atom of Si. An atom of Si (2.8 Å from the guest) lies off the sites, 2.23 Å from an atom of Rh.", "guest's nearest atoms' distances, Å": {"Rh": [2.46, 2.81, 2.85, 2.87, 2.98, 3.17], "Si": [2.53, 2.59, 2.61, 2.67, 2.75, 2.83]}, "guest's Bader charge, e": 1.32, "guest's Bader volume, Å³": 13.3, "guest's moment, μB": 0.0, "relaxation volume, Å³": 26.3, "atoms around the guest (x y z from it, Å)": "Rh -1.74 1.62 -0.64; Si -1.02 -1.42 1.83; Si 1.95 -1.47 -0.87; Si 0.98 0.22 2.41; Si -1.08 1.75 1.70; Si 1.84 1.86 -0.83; Rh 2.73 0.23 0.65; Si -1.59 0.17 -2.34; Rh 0.05 -1.51 -2.42; Rh 0.07 -2.86 0.16; Rh -2.81 -0.10 0.97; Rh 0.10 1.93 -2.52; Rh 0.09 3.42 0.18", "strain energy of the fixed cell, eV": 0.36}}}, "compared": {"Rh-rich": {"lowest of these sites": {"r²SCAN": "Si site", "PBEsol": "Si site", "RPBE": "Si site", "optB86b-vdW": "Si site"}, "each route's highest saddle over the guest on its lowest site, eV": {"as an interstitial": {"r²SCAN": 4.54, "PBEsol": 4.65, "RPBE": 4.2, "optB86b-vdW": 4.26}, "by Rh vacancies": {"r²SCAN": 7.08, "PBEsol": 6.75, "RPBE": 6.44, "optB86b-vdW": 6.58}}, "lowest of these routes": {"r²SCAN": "as an interstitial", "PBEsol": "as an interstitial", "RPBE": "as an interstitial", "optB86b-vdW": "as an interstitial"}}, "Si-rich": {"lowest of these sites": {"r²SCAN": "Rh site", "PBEsol": "Rh site", "RPBE": "Rh site", "optB86b-vdW": "Rh site"}, "each route's highest saddle over the guest on its lowest site, eV": {"as an interstitial": {"r²SCAN": 4.68, "PBEsol": 5.03, "RPBE": 4.37, "optB86b-vdW": 4.43}, "by Rh vacancies": {"r²SCAN": 3.84, "PBEsol": 3.59, "RPBE": 3.45, "optB86b-vdW": 3.61}}, "lowest of these routes": {"r²SCAN": "by Rh vacancies", "PBEsol": "by Rh vacancies", "RPBE": "by Rh vacancies", "optB86b-vdW": "by Rh vacancies"}}}, "notes_on_the_results": {"doubts": ["In r²SCAN the guest and a vacancy on the Rh sites still attract by 0.23 eV when 4.51 Å apart. If that comes from the cell's size, that site's solution, binding and activation energies are off by up to as much.", "The route by Rh vacancies has doubts, which its own record lists."]}, "run_times": ["r²SCAN relaxation of the perfect supercell, in our DFT code (96 atoms): 36 s on 16 vCPUs (AMD EPYC).", "r²SCAN single points at the full cutoff, on the fine mesh with a search for lower electronic states, and on the coarse mesh, in our DFT code, 11 runs (96 to 97 atoms): 26 to 65 s each on one H100.", "single points in PBEsol, RPBE, optB86b-vdW, in our DFT code, 4 runs (96 to 97 atoms): 8 to 36 s each on one H100.", "relaxations of a reference crystal or molecule in each functional, in our DFT code, 8 runs (1 to 8 atoms): 5 to 69 s each on 8 vCPUs (AMD EPYC).", "a search for single sites' forms with the learned potential PET-OMat-S 1.0, which only proposes structures, 2 runs (96 atoms): 44 to 46 s each on 4 vCPUs (Intel Xeon).", "r²SCAN relaxations of one site, in our DFT code, 2 runs (96 atoms): 190 to 206 s each on 8 vCPUs (Intel Xeon Platinum 8375C, Intel Xeon Platinum 8488C).", "a search for forms and paths with the learned potential PET-OMat-S 1.0, which only proposes structures, 2 runs (97 atoms): 998 to 1,286 s each on 8 vCPUs (AMD EPYC).", "a stretch of the search for the lowest path, which is many r²SCAN relaxations and elastic bands, in our DFT code (97 atoms): 556 s on one H100."]}